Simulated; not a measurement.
{"property": "core-level binding energies and their shifts (XPS)", "surface": "amorphous SiO₂ with 4.1 OH per nm²", "species": "HfBr4 (hafnium tetrabromide), adsorbed whole. Its Hf is bonded to 2 O of the surface. It accepts 2 hydrogen bonds.", "structure_from": "r²SCAN+rVV10 in our DFT code relaxed it, after a search with a learned potential. It's the lowest structure found in which the adsorbate stays whole, and its reactions, which may lead lower, weren't searched for. In that functional it lies at -1.27 eV from the clean slab and the free adsorbate.", "series": ["Core levels after adsorption of compounds of Hf on amorphous SiO₂ with 4.1 OH per nm², changing the ligands", "Core levels after adsorption of HfBr4 on hydroxylated amorphous oxides, changing the oxide", "Core levels after adsorption of HfBr4 on the metals, nitrides and oxides that meet in selective deposition, changing the surface", "Core levels after adsorption of HfBr4 on amorphous SiO₂, changing how the surface is ended"], "slab": "The slab was cut from a glass that the learned potential PET-MAD-S 1.6 quenched from the melt, and that r²SCAN+rVV10 relaxed to zero stress. Its lower part is held, and the cut bonds there are capped with H or OH. That potential chose which silanols to condense, and annealed the top, and r²SCAN+rVV10 then chose among several forms. Here its cell has 60 O, 29 Si, 12 H, Hf and 4 Br in all, on 1.45 nm², which makes 0.69 of the added species per nm². This is one patch of 1.5 nm² of one glass, whose sites differ from each other and from other patches'. It has strained small rings, and hollows about 5 Å deep. The clean face is metastable, as a rearranged form of a slab of 101 atoms lies about 1.6 eV lower in r²SCAN+rVV10.", "definition": "A binding energy is the energy that takes one electron out of that atom's core shell, with the other electrons relaxed and the nuclei held, as in the main line of an X-ray photoelectron spectrum (XPS). It counts from the clean face's vacuum level, with the substrate's own lines held where they are on the clean face, as spectra are aligned in practice. A measured spectrum counts from the sample's Fermi level, and so lies several eV lower, so it's the distances between the lines here, the substrate's included, that compare with one. A shift is this line less the other, so that a positive one is a higher binding energy. Its initial-state part is the change in the depth of the shell's Kohn–Sham level without a hole, and its final-state part is the rest, which is negative where the hole is better screened. Satellites, multiplets and vibrations are left out.", "method": "Plane-wave PAW DFT in VASP 6.6.1, in r²SCAN, HSE06 and PBEsol, all on that one structure, with a cutoff of 450 eV, real-space projectors, Gaussian smearing of 0.05 eV, the Γ point, and the Coulomb kernel cut off across the vacuum. The PAW files are O, Si_GW, H, Hf_sv_GW and Br_GW. Each energy is the difference of two self-consistent total energies, with and without the hole (ΔSCF). The hole is spherical and has no spin, and the rest of the core is frozen. The runs have no spin. The electron leaves the slab. Our own classical correction turns the thin slab, with a hole in every cell, into a thick solid with one hole. It treats the hole as a charge in a layered dielectric (after Komsa and Pasquarello, Phys. Rev. Lett. 110, 095505, 2013), whose permittivity is the slab's own answer to a field in r²SCAN. With a hole the bands' fillings are held, with few or no empty bands, so VASP's warnings of too few bands and of their order are expected. The energy is minimised until a step gains under 3 meV, or for at most 16 steps (twice, if those still gain over 30), in PBEsol from the ground state's orbitals, and then in each other functional from the last one's. That aims at the state which grows out of the ground state, though where the hole pulls an empty level down, electrons can drift into it. Charges are Bader's, from critic2, and count the hole's own. They're only a rough guide to a shift, since a hole makes its atom's basin swell, and the border between two atoms of one element moves easily. So a species' gain of Bader electrons overstates what the hole draws from the slab, most of all where its atom is bonded to the surface. A bond here is a distance within about 0.4 Å of the sum of two covalent radii.", "scale": "The calculation gives only differences, so each functional is made to match one measured line of each element, which no shift depends on: Hf 4f7/2 at 14.2 eV from the Fermi level in hafnium (as given by the X-Ray Data Booklet), with HSE06 made to match r²SCAN on HfCl4 gas instead; Br 3d5/2 at 77.36 eV in HBr gas (as given by Beach, 1985); O 1s at 539.9 eV in H2O gas (as given by Ozaki et al., 2016); Si 2p3/2 at 107.1 eV in SiH4 gas (our estimate from the 107.3 eV that Ozaki et al., 2016 give for Si 2p, which we take for the doublet's centre). ", "known_errors": "Our lab check was on OH, water and small molecules on oxides, half of them on TiO₂. r²SCAN missed 14 measured shifts between two lines of one element in one sample by 0.30 eV on average, or 11% of their mean size (HSE06 by 0.31 eV and PBEsol by 0.29 eV), and by 1.1 at most, and had the right sign in 14 of the 14 of 0.2 eV or more. It missed 4 distances between lines of unlike elements by 0.34 eV on average, or 0.16% (HSE06 by 0.26 eV and PBEsol by 0.53 eV), and by 0.5 at most. That met our own marks. It had no case like this one, with such a species on this sort of substrate, so these values' errors may be larger. A transition metal's own line in a compound is less sure: r²SCAN missed 6 measured shifts of Ti, Cr, Fe and Co between gases by 0.45 eV on average, or 18% (HSE06 by 0.30 eV). The scale of Hf is set in a metallic crystal, and carries over to other materials less well. On such scales r²SCAN's binding energies of gases were off from measurements by -0.1 to +0.1 eV for Sn, -1.2 to -0.3 eV for Ti, -1.1 to -0.3 eV for Cr, +0.3 to +0.4 eV for Fe and +0.2 to +0.9 eV for Co (at most 0.3%), and no other element was tested. A distance between such a line and another element's has that error too, and shifts between like compounds should be surer. On the molecules by which we chose the PAW files, r²SCAN's shifts differed on average from those of all-electron PySCF, whose whole core relaxes, by 0.04 eV for Hf (2%; 3 molecules; 0.25 eV in the final-state part alone), 0.08 eV for Br (3%; 4 molecules; 0.01 eV in the final-state part alone), 0.03 eV for O (2%; 8 molecules; 0.05 eV in the final-state part alone) and 0.18 eV for Si (7%; 6 molecules; 0.11 eV in the final-state part alone). In tests on a few insulators and semiconductors, a line moved by 0.03 eV on average and 0.16 at most with the holes twice as far apart, at the same coverage (21 holes, in PBEsol); by 0.03 eV on average and 0.10 at most with a thicker slab (9 holes, in PBEsol); by 0.01 eV on average and 0.08 at most with a finer k-mesh (15 holes, in PBEsol); by 0.03 eV on average and 0.13 at most with a cutoff of 600 eV and exact projectors (9 holes, in r²SCAN). Between our thin slabs of one compound, the distance of the substrate's own lines from each other varies by up to about 0.4 eV (0.7 in SrTiO₃). No shift of a surface species from a free molecule was checked against measurements, and such a one also has the error of the face's vacuum level. The lines are for this coverage, and include the field of the species in the other cells. In three PBEsol tests outside metals, a quarter of the coverage moved a line by 0.14 to 0.37 eV, or 14 to 27% of the species' change to the vacuum level. A line also depends on its structure: bonds 0.02 Å shorter moved one molecule's Hf 4f by 0.22 eV.", "substrate": {"about": "Its own lines are of a hole on one atom near the clean slab's middle, which is only 5 Å under its outermost atoms, moved by their initial-state shifts to the mean of that element's atoms there.", "binding_energy_eV": {"Si 2p3/2": {"r²SCAN": 108.86, "HSE06": 108.91, "PBEsol": 108.59}, "O 1s": {"r²SCAN": 538.2, "HSE06": 538.17, "PBEsol": 538.16}}, "standard_deviation_of_those_atoms'_levels_in_r²SCAN_eV": {"Si": 0.18, "O": 0.16}, "electronic_permittivity_in_the_slab's_middle_in_r²SCAN": 2.3, "change_of_the_vacuum_level_from_the_clean_face's_in_r²SCAN_eV": 0.61}, "lines": [{"line": "Hf 4f7/2", "atom": "Hf1", "which_is": "Hf in HfBr4, bonded to 4 Br, and to 2 O of the surface", "atoms_like_it_with_itself": 1, "bond_lengths_ang": {"Br": [2.47, 2.48, 2.57, 2.6], "surface O": [2.32, 2.33]}, "height_over_the_clean_face's_outermost_heavy_atom_ang": 0.7, "binding_energy_eV": {"r²SCAN": 22.9, "HSE06": 22.92, "PBEsol": 22.44}, "shifts": [{"from": "free HfBr4's Hf bonded to 4 Br", "eV": {"r²SCAN": -0.98, "HSE06": -0.96, "PBEsol": -1.05}, "initial-state_part_in_r²SCAN_eV": -0.31, "final-state_part_in_r²SCAN_eV": -0.67}], "in_r²SCAN": {"bader_charge_without_and_with_the_hole_e": [2.31, 2.24], "species'_gain_of_bader_electrons_with_the_hole": 0.16, "correction_for_the_hole's_images_already_included_eV": 2.45}}, {"line": "Br 3d5/2", "atom": "Br2", "which_is": "Br in HfBr4, bonded to Hf", "atoms_like_it_with_itself": 4, "bond_lengths_ang": {"Hf": [2.6]}, "hydrogen_bonds": ["accepted from O, 2.45 Å from the H"], "height_over_the_clean_face's_outermost_heavy_atom_ang": -0.1, "binding_energy_eV": {"r²SCAN": 74.45, "HSE06": 74.46, "PBEsol": 74.45}, "shifts": [{"from": "free HfBr4's Br bonded to Hf", "eV": {"r²SCAN": -1.73, "HSE06": -1.74, "PBEsol": -1.73}, "initial-state_part_in_r²SCAN_eV": -0.98, "final-state_part_in_r²SCAN_eV": -0.75}], "in_r²SCAN": {"bader_charge_without_and_with_the_hole_e": [-0.62, 0.08], "species'_gain_of_bader_electrons_with_the_hole": 0.11, "range_of_the_like_atoms'_initial-state_shifts_from_this_one_eV": [-0.04, 0.07], "correction_for_the_hole's_images_already_included_eV": 2.38}}, {"line": "O 1s", "atom": "O3", "which_is": "surface O bonded to H and Si, and to Hf of the species", "atoms_like_it_with_itself": 2, "bond_lengths_ang": {"H": [0.98], "Si": [1.67], "species Hf": [2.32]}, "hydrogen_bonds": ["donated to O, 1.99 Å from the H"], "height_over_the_clean_face's_outermost_heavy_atom_ang": -1.2, "binding_energy_eV": {"r²SCAN": 539.11, "HSE06": 539.12, "PBEsol": 538.97}, "shifts": [{"from": "the substrate's own line", "eV": {"r²SCAN": 0.9, "HSE06": 0.95, "PBEsol": 0.81}, "initial-state_part_in_r²SCAN_eV": 0.98, "final-state_part_in_r²SCAN_eV": -0.08}], "in_r²SCAN": {"bader_charge_without_and_with_the_hole_e": [-1.48, -0.9], "correction_for_the_hole's_images_already_included_eV": 2.29}}], "agreement_of_the_functionals": {"shifts_whose_sign_they_agree_on": 3, "shifts_whose_sign_they_disagree_on": 0, "their_mean_span": "0.08 eV, or 7% of the shifts' mean size"}, "clean_face's_top_atoms'_binding_energies_in_r²SCAN_eV": ["O bonded to H and Si, 0.0 Å deep: 537.80", "O bonded to H and Si, 0.4 Å deep: 538.92", "O bonded to 2 Si, 2.8 Å deep: 538.15"], "structure": {"about": "In Å, with z along the outward normal. The atoms with lines are numbered, and the rest of the species and the slab's nearest atoms follow.", "cell_ang": [[12.048, 0.0, 0.0], [-0.184, 12.041, 0.0], [0.0, 0.0, 23.0]], "atoms": ["Hf1 0.00 0.00 0.00", "Br2 -2.15 -1.26 -0.76", "O3 0.69 -1.08 -1.93", "Br -1.14 1.69 1.39", "Br 2.36 1.01 -0.03", "Br 0.69 -1.78 1.58", "H 0.06 -0.75 -2.60", "Si 1.09 -2.69 -2.18", "O -0.19 1.41 -1.85", "H -0.66 -3.20 -0.93", "O 2.62 -2.83 -1.75", "O 0.84 -3.01 -3.75", "H 0.70 1.80 -1.92", "O 0.15 -3.62 -1.25", "H 3.65 3.34 -0.36", "O -0.77 -1.09 -4.37", "Si 0.50 -1.98 -4.94", "O -2.74 1.77 -1.94", "O 3.16 2.18 -3.06", "O 1.82 -1.09 -5.18", "O 3.79 3.93 -1.11", "O -4.97 0.40 -2.01"]}, "run_times": ["the ground state of a slab in VASP, in PBEsol and then r²SCAN and then HSE06, with its answer to a field (106 atoms): 1,118 s on 16 vCPUs (AMD EPYC).", "a core hole of a slab in VASP, in PBEsol and then r²SCAN and then HSE06, 3 runs (106 atoms): 480 to 812 s each on 16 vCPUs (AMD EPYC, Intel Xeon)."]}